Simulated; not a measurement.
{"stack_from_the_bottom_up": "C54 TiSi2(001) | about 7.5 C atoms per nm² | C54 TiSi2(001)", "subject": "The electrical resistance and the adhesion of a join that holds foreign atoms, such as an etch, a precursor or the air leaves, as at the floor of a via in a chip's wiring.", "series": ["Conductors on both sides of about 7.5 C atoms per nm² (what changes is the conductor)", "C54 TiSi2(001) | about 7.5 C atoms per nm² | another conductor (what changes is that conductor, and with it the match of the lattices)", "C between two crystals of C54 TiSi2(001) (what changes is its amount)", "About 7.5 foreign atoms per nm² between two crystals of C54 TiSi2(001) (what changes is their element)"], "method": {"structure": "Plane-wave PAW r²SCAN in our DFT code, at 0 K, with a smooth cutoff centred on 450 eV and no spin–orbit coupling. The slab has 94 atoms and 59 Å², with vacuum beyond it and a dipole correction. Its crystals share one plane lattice, at which each bulk was relaxed along the normal. Each lead's outer planes keep that bulk's spacing, and the upper ones move as one block. The rest was relaxed with 12 k-points in the plane and 0.2 eV of Gaussian smearing, without spin.", "search": "The learned potentials PET-MAD-XS and PET-MAD proposed forms, in 2,295 relaxations and short anneals. Those varied each crystal's translation and twin, the foreign atoms' places, those of a compound's unlike atoms, and the number of each lead's atoms at its face (by whole formula units), which come from or go to its bulk. The first, independent searches ended 0.09, 0.13, 0.13 and 0.13 J/m² over PET-MAD's lowest, and others went on from their forms, so a lower one may well exist. r²SCAN relaxed 14 forms, and the lowest that kept both leads' crystals whole is given, whose start PET-MAD had put 0.13 J/m² over its own. The faces, their orientation and the repeat were chosen, and the foreign atoms were kept at the join and from forming a gas's molecules, so their loss wasn't tried.", "resistance": "Landauer transmission at zero bias between two semi-infinite perfect crystals, from plane-wave PAW DFT in our DFT code, in r²SCAN, PBEsol and LAK (the meta-GGA of Lebeda, Aschebrock and Kümmel), all on one structure. The junction's potential comes from a slab of 193 atoms, with about 15 Å or more of each crystal, k-points that span 38 Å or more, a Gaussian smearing of 0.1 eV and no search for lower electronic states. Each crystal's potential comes from a bulk run of its own. The plane waves fade out smoothly around 390 eV in r²SCAN, 390 eV in PBEsol and 570 eV in LAK. The conductance per area, G, is averaged over the electrons' energies at 300 K, with the atoms at rest, and is summed over 100 inequivalent k-points in r²SCAN, on a fixed mesh of 14×14. With G₁ and G₂ the perfect crystals' ballistic conductances, the specific resistance is 1/G − (1/G₁ + 1/G₂)/2, a formula that takes the arriving electrons' directions to be randomised. 1 fΩ m² is 10⁻¹⁵ Ω m².", "adhesion": "The work of separation is the least that was found for a cut at the join, with the foreign atoms free to take any place on either face, so a fast crack may need more. The leads' atoms only relax after each such move, though that can rebuild a face. None comes from or goes to the bulk on parting, so the faces keep any vacancies of the join. The potentials relaxed 751 partings, and r²SCAN their best 6. Those came from two independent searches, whose works agreed within 0.01 J/m². They tried other places for the foreign atoms only in cuts that ran among them or within about a plane of the nearest, though then from any depth, and only relaxed the other cuts. Each half keeps the stack's plane lattice, and was shaken and relaxed by r²SCAN, with no other search for reconstructions. The energies are single points with 28 k-points and 0.15 eV of smearing, extrapolated to none, each with a search for lower electronic states, which tries other magnetic orders in r²SCAN only. PBEsol and RPBE use r²SCAN's structures, scaled evenly to their own mean volume of the two leads."}, "checks_and_errors": {"resistance": "This method missed its lab check. On sharp joins of 27 pairs of elemental metals, the main method differed from the resistances measured in cold, mostly sputtered multilayers by a factor of 1.8 on average, with 16 too high, and several off by over threefold. A magnet counted by a quarter of the sum of its two spins' resistances. Without the 4 pairs that mix most in those samples the mean factor was 1.6. Where two pairs' measurements differ by over 75%, it ordered them rightly 83% of the time. Through a layer of h-BN it was many orders of magnitude under the one measurement, whose transferred sheet may not have been in clean contact. We found no usable measurement for a conducting liner, a residue or a compound's join. As a second code, SIESTA with TBtrans repeated 88 of our smaller junctions in PBEsol, on the same structures and by the same formula. Of those, 53 had a liner or residue, and 81 were drawn at random. It gave no result on 2 more. It hadn't finished 2 more. Our DFT code's whole resistance differed from SIESTA's by a median 1.9%, and by at most 17%.", "adhesion": "Works of adhesion missed our lab check, on 12 similar pairs, nearly all with Cu. Clean cells at 0 K differed from the measurements, most of which were made hot, by 99% of their size on average (10 too high).", "our_tests_of_these_stacks": "In 12 stacks, longer leads with refined k-points moved the resistance by under 4%, but by 9% through graphene. In eight, denser k-points moved the work by under 1%. The structure is far less sure. Nearly tied forms have differed twofold in resistance. In ten such joins a repeat of 1.6 to 2 times the area, with nearly the same amount, changed the resistance by a median 11% and by up to 33%. It changed the work by a median 11% and by up to 43%, except that the weakest join's doubled. Those changes include any misses of the searches. In 12 drawn at random, a search of twice the effort from another seed ended over 0.01 J/m² lower twice and higher twice, by up to 0.09 J/m² (about 4% of a typical work). ", "limits": "A join with foreign atoms is in the lowest form that was found with the conductors' faces free to rearrange, and not as a process would leave it. Leads of one conductor are aligned or twinned, so their clean join has no ordinary grain boundary and little or no resistance, whereas two conductors' has its own. The repeat is too small for wide islands. Semilocal functionals can make an oxide or a halide conduct too well."}, "layers_in_r²SCAN": {"lower TiSi2": {"crystal": "C54", "axes_of_its_indices_A": [4.8, 8.2, 8.5], "surface_cells": 3, "principal_strains_in_the_plane_percent": [0.0, 0.0], "strain_along_the_normal_percent": 0.0}, "C": {"atoms": {"C": 4}, "atoms_per_nm2": 6.8, "range_of_their_heights_A": 0.76}, "upper TiSi2": {"crystal": "C54", "axes_of_its_indices_A": [4.8, 8.2, 8.5], "surface_cells": 3, "principal_strains_in_the_plane_percent": [0.0, 0.0], "strain_along_the_normal_percent": 0.0, "least_angle_between_its_closest_rows_and_those_of_the_crystal_below_deg": 0}, "the_conductor's_atoms_at_the_join_beyond_two_perfect_faces": 0}, "resistance": {"by_method": {"r²SCAN": {"specific_resistance_fOhm_m2": 2.9, "conductance_per_fOhm_m2": 0.2102, "perfect_crystal's_ballistic_conductance_per_fOhm_m2": 0.539, "percent_of_channels_reflected": 61.0, "change_in_the_resistance_on_every_other_k_point_percent": 0.5}, "PBEsol": {"specific_resistance_fOhm_m2": 2.8, "conductance_per_fOhm_m2": 0.2147, "perfect_crystal's_ballistic_conductance_per_fOhm_m2": 0.538, "percent_of_channels_reflected": 60.1, "change_in_the_resistance_on_every_other_k_point_percent": 0.6}, "LAK": {"specific_resistance_fOhm_m2": 2.88, "conductance_per_fOhm_m2": 0.2119, "perfect_crystal's_ballistic_conductance_per_fOhm_m2": 0.543, "percent_of_channels_reflected": 61.0, "change_in_the_resistance_on_every_other_k_point_percent": 0.1}}, "range_across_methods_as_percent_of_their_mean": 3.6, "what_it_adds_to_a_via_of_10_by_10_nm_in_r²SCAN_ohm": 29.0}, "adhesion": {"the weakest cut": {"work_of_separation_J_m2": {"r²SCAN": 2.08, "PBEsol": 2.46, "RPBE": 1.69}, "C_atoms_on_each_half": {"lower": 2, "upper": 2}, "outer_layers_of_each_relaxed_half_ending_at_its_face": {"lower": "6 Si + 3 Ti / 6 Si + 3 Ti + 2 C", "upper": "6 Si + 3 Ti / 6 Si + 3 Ti + 2 C"}, "work_functions_of_the_parted_faces_in_r²SCAN_eV": {"lower half": 4.01, "upper half": 4.01}}}, "other_low_forms": [{"r²SCAN_energy_over_the_given_form_J_m2": 0.003, "the_conductor's_atoms_at_the_join_beyond_two_perfect_faces": 6, "r²SCAN_specific_resistance_fOhm_m2": 3.74}, {"r²SCAN_energy_over_the_given_form_J_m2": 0.043, "r²SCAN_specific_resistance_fOhm_m2": 2.25}], "with_copper_for_comparison": {"Cu(111) | about 7.5 C atoms per nm² | Cu(111)": {"specific_resistance_fOhm_m2": {"r²SCAN": 0.567, "PBEsol": 0.557, "LAK": 0.581}, "work_of_separation_J_m2": {"r²SCAN": 2.4, "PBEsol": 2.69, "RPBE": 1.56}}}, "bonds_and_charges_in_r²SCAN": {"C": {"its_atoms": {"C": {"atoms": 4, "mean_bader_charge_e": -2.64}}, "their_neighbours": {"C-C": {"shortest_A": 2.83}, "C-Si": {"shortest_A": 1.81, "within_2.24_A": {"for_each_atom": 3.0, "mean_A": 1.88}}, "C-Ti": {"shortest_A": 2.11, "within_2.65_A": {"for_each_atom": 2.5, "mean_A": 2.4}}}, "the_leads'_atoms_that_it_touches_beyond_that_range": {"Si": {"atoms": 10, "mean_bader_charge_e": 0.37}, "Ti": {"atoms": 6, "mean_bader_charge_e": 1.32}}}, "the leads' deeper relaxed planes": {"lower TiSi2": {"Si": {"atoms": 12, "mean_bader_charge_e": -0.63}, "Ti": {"atoms": 6, "mean_bader_charge_e": 1.24}}, "upper TiSi2": {"Ti": {"atoms": 6, "mean_bader_charge_e": 1.25}, "Si": {"atoms": 12, "mean_bader_charge_e": -0.61}}}, "net_bader_charge_e_per_nm2": {"C": -17.9}}, "notes": ["From the bottom up, the repeat's layers of atoms around the C are 6 Si + 3 Ti / 6 Si + 3 Ti / 3 C / 1 C / 6 Si + 3 Ti / 6 Si + 3 Ti, with 2.2, 0.9, 0.7, 0.9 and 2.2 Å between their mean heights. The plane there that the fewest bonds between the leads' atoms cross has 7% as many as in the lower crystal, counting a bond as fading from 2.62 to 2.93 Å."], "structure": {"about": "The relaxed slab. Its first 18 atoms and its next 18 are perfect crystal, which the lower and the upper lead continue.", "cell_A": [[8.2279, 0.0, 0.0], [-4.1139, 7.1682, 0.0], [0.0, 0.0, 35.0]], "atoms_A": [["Si", 2.777, 4.779, 8.63], ["Si", -1.337, 2.389, 8.63], ["Si", 2.777, 0.0, 8.63], ["Si", 1.337, 2.389, 8.63], ["Si", 5.451, 0.0, 8.63], ["Si", 5.451, 4.779, 8.63], ["Ti", 0.0, 4.779, 8.63], ["Ti", 4.114, 2.389, 8.63], ["Ti", 0.0, 0.0, 8.63], ["Si", 3.394, 3.584, 6.5], ["Si", 7.508, 1.195, 6.5], ["Si", -0.72, 5.973, 6.5], ["Si", 0.72, 3.584, 6.5], ["Si", 4.834, 1.195, 6.5], ["Si", -3.394, 5.973, 6.5], ["Ti", 2.057, 5.973, 6.5], ["Ti", -2.057, 3.584, 6.5], ["Ti", 2.057, 1.195, 6.5], ["Ti", 3.812, 5.594, 24.101], ["Ti", 3.812, 0.815, 24.101], ["Ti", -0.302, 3.204, 24.101], ["Si", 1.035, 0.815, 24.101], ["Si", 5.149, 3.204, 24.101], ["Si", 1.035, 5.594, 24.101], ["Si", 6.589, 0.815, 24.101], ["Si", 2.475, 3.204, 24.101], ["Si", -1.639, 5.594, 24.101], ["Ti", -2.359, 6.788, 26.232], ["Ti", 5.869, 2.01, 26.232], ["Ti", 1.755, 4.399, 26.232], ["Si", 0.418, 2.01, 26.232], ["Si", 4.532, 4.399, 26.232], ["Si", 0.418, 6.788, 26.232], ["Si", 3.092, 6.788, 26.232], ["Si", 3.092, 2.01, 26.232], ["Si", -1.022, 4.399, 26.232], ["Si", -0.804, 6.1, 15.107], ["Si", 3.389, 3.793, 15.051], ["Si", 7.393, 1.317, 15.061], ["Si", -3.283, 5.879, 14.953], ["Si", 0.917, 3.42, 15.089], ["Si", 4.965, 1.124, 14.937], ["Ti", 2.075, 1.185, 14.99], ["Ti", 2.007, 6.018, 15.199], ["Ti", -2.082, 3.625, 15.19], ["Si", 2.83, 2.414, 12.899], ["Si", 2.791, 7.16, 12.927], ["Si", -1.298, 4.759, 12.939], ["Si", 1.311, -0.007, 12.88], ["Si", 1.318, 4.802, 12.941], ["Si", 5.481, 2.432, 12.91], ["Ti", 0.033, 2.384, 12.907], ["Ti", 4.096, -0.007, 12.886], ["Ti", 4.119, 4.779, 12.844], ["Si", 3.383, 1.205, 10.773], ["Si", 3.376, 5.996, 10.764], ["Si", -0.722, 3.586, 10.785], ["Si", 0.723, 1.192, 10.766], ["Si", 0.728, 5.965, 10.781], ["Si", 4.844, 3.568, 10.755], ["Ti", 2.06, 3.589, 10.791], ["Ti", 6.172, 1.193, 10.789], ["Ti", -2.056, 5.961, 10.786], ["Ti", 5.849, 2.041, 17.615], ["Ti", 1.75, 4.377, 17.643], ["Ti", -2.414, 6.905, 17.542], ["Si", 4.573, 4.508, 17.731], ["Si", 0.372, 6.92, 17.712], ["Si", 0.164, 2.156, 17.894], ["Si", 3.237, 2.046, 17.552], ["Si", -0.949, 4.343, 17.644], ["Si", 3.182, 6.666, 17.636], ["Ti", 3.843, 3.217, 19.794], ["Ti", -0.295, 5.609, 19.791], ["Ti", -0.321, 0.785, 19.843], ["Si", -3.076, 5.632, 19.812], ["Si", 5.135, 0.828, 19.816], ["Si", 1.065, 3.211, 19.865], ["Si", 2.489, 5.574, 19.831], ["Si", 2.489, 0.841, 19.779], ["Si", -1.667, 3.2, 19.852], ["Ti", -2.358, 4.405, 21.964], ["Ti", 1.758, 6.787, 21.959], ["Ti", 1.761, 2.0, 21.973], ["Si", -3.67, 6.785, 21.968], ["Si", 4.542, 2.011, 21.955], ["Si", 0.428, 4.405, 21.951], ["Si", 3.095, 4.39, 21.945], ["Si", -1.033, 6.796, 21.928], ["Si", -1.021, 2.006, 21.958], ["C", 4.031, 7.072, 15.983], ["C", 0.024, 4.707, 16.03], ["C", 4.267, 2.445, 15.971], ["C", 1.549, 2.255, 16.731]]}, "run_times": ["r²SCAN relaxation of a bulk crystal, in our DFT code (6 atoms): 24 s on 16 vCPUs (AMD EPYC).", "r²SCAN relaxation of the bulk crystals on their common plane lattice, in our DFT code (6 atoms): 42 s on 16 vCPUs (AMD EPYC).", "search for the stack's forms with the learned potentials PET-MAD-XS and PET-MAD, 10 runs (94 to 100 atoms): 735 to 2,049 s each on 16 vCPUs (AMD EPYC, Intel Xeon).", "r²SCAN relaxation of the stack, in our DFT code, 14 runs (91 to 103 atoms): 12 to 31 s each on one H200.", "r²SCAN single point of a strained bulk crystal, in our DFT code (6 atoms): 46 s on 16 vCPUs (AMD EPYC).", "r²SCAN single point, in our DFT code, 5 runs (47 to 100 atoms): 19 to 34 s each on one H200.", "search for the weakest cut with the learned potentials PET-MAD-XS and PET-MAD, 2 runs (94 atoms): 150 to 171 s each on 16 vCPUs (AMD EPYC, Intel Xeon).", "r²SCAN relaxation of one of the parted halves, in our DFT code, 12 runs (46 to 48 atoms): 8 to 11 s each on one H200.", "PBEsol relaxation of a bulk crystal, in our DFT code (6 atoms): 32 s on 16 vCPUs (AMD EPYC).", "PBEsol single point, in our DFT code, 3 runs (47 to 94 atoms): 14 to 15 s each on one H200.", "RPBE relaxation of a bulk crystal, in our DFT code (6 atoms): 37 s on 16 vCPUs (AMD EPYC).", "RPBE single point, in our DFT code, 3 runs (47 to 94 atoms): 11 to 16 s each on one H200.", "r²SCAN transmission in our DFT code, 4 runs (193 to 199 atoms): 54 to 233 s each on one H200.", "PBEsol transmission in our DFT code (193 atoms): 62 s on one H200.", "LAK transmission in our DFT code (193 atoms): 85 s on one H200."]}